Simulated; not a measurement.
{"formula": "Zn2GeO4", "space_group": "R-3", "property": "electronic permittivity and Born charges", "method": {"name": "HSE06 perturbation theory, with the ions held, on the structure from r²SCAN", "program": "dft", "known_error": "In our tests of HSE06 on 19 crystals without moments, the electronic permittivity was typically 2% from the measured one, and at worst 35% too low."}, "notes": ["The indices and the reflectance, at normal incidence, hold well below the gap and above the vibrations, and the polarisability is by Clausius and Mossotti's relation. A single permittivity is a mean over directions, and the single index and the reflectance follow from the mean electronic permittivity. The principal indices are listed lowest first, and the birefringence is their spread.", "Tensors have x along a and y in the plane of a and b, and a Born tensor is that of the atom at its site's listed position, with a row for each direction of the field. An element's sites are numbered in the structure's order.", "The structure's stability wasn't tested in HSE06.", "The remaining notes are on the crystal's structure and ground state.", "A real form can lie above another if it is made at high pressure or temperature. DFT can also misrank two forms, as r²SCAN puts rutile above anatase, and hcp Co above bcc.", "The gap in r²SCAN is typically 20 to 30% too narrow, by our tests."], "caution": "The crystal's structure or ground state is in some doubt; see the notes after the results.", "structure": {"cell": {"a": 14.25, "c": 9.515}, "sites": [["Zn", "18f", 0.0215, 0.2118, 0.0843], ["Zn", "18f", 0.0244, 0.2153, 0.4172], ["Ge", "18f", 0.0197, 0.2143, 0.7499], ["O", "18f", 0.0026, 0.3279, 0.7484], ["O", "18f", 0.0844, 0.2089, 0.9037], ["O", "18f", 0.0878, 0.2107, 0.5976], ["O", "18f", 0.1015, 0.214, 0.2501]], "relaxed_in": "r²SCAN", "starting_structure": "a measured one from the Crystallography Open Database"}, "values": {"electronic_permittivity": 3.07, "refractive_index": 1.75, "principal_refractive_indices": [1.74, 1.74, 1.773], "birefringence": 0.033, "reflectance_below_the_gap": 0.075, "electronic_polarisability_Å3_per_formula_unit": 9.05, "electronic_permittivity_tensor": [[3.03, 0, 0], [0, 3.03, 0], [0, 0, 3.14]], "born_charges_e": [{"site": "Zn1", "mean": 2.15, "tensor": [[2.19, 0.02, 0.14], [0.08, 2.02, -0.06], [-0.07, -0.1, 2.22]]}, {"site": "Zn2", "mean": 2.15, "tensor": [[2.03, 0.12, -0.11], [0.03, 2.2, 0.06], [0.08, 0.1, 2.22]]}, {"site": "Ge", "mean": 3.2, "tensor": [[3.15, 0.1, -0.04], [0.12, 3.2, -0.01], [-0.01, 0, 3.26]]}, {"site": "O1", "mean": -1.85, "tensor": [[-2.09, 0.19, 0.02], [0.25, -2.24, 0], [0.01, 0.03, -1.23]]}, {"site": "O2", "mean": -1.87, "tensor": [[-2.16, 0.02, -0.26], [-0.03, -1.16, 0], [-0.26, 0.03, -2.3]]}, {"site": "O3", "mean": -1.89, "tensor": [[-2.21, 0.03, 0.31], [0.04, -1.15, 0.04], [0.27, -0.02, -2.31]]}, {"site": "O4", "mean": -1.89, "tensor": [[-2.64, 0.07, -0.01], [0.07, -1.15, -0.03], [0, -0.01, -1.87]]}]}, "measured": ["Measured: refractive index 1.769 (at 589 nm, middle principal value).", "Measured: refractive index 1.802 (hexagonal, at 589 nm, along c)."], "ground_state": {"method": "r²SCAN", "program": "dft", "energy_above_hull_meV_per_atom": 8, "magnetic_order": "none"}, "notes_on_the_results": {"notes": ["The field's k-mesh was a little too coarse. So the response is corrected by two thirds of the change that r²SCAN shows from that mesh to a converged one, since HSE06's electronic permittivity changed by about that share in our tests. Uncorrected, its mean is 3.04.", "The remaining notes are on the crystal's structure and ground state.", "The crystal lies 8 meV per atom above another structure of this formula, one from Alexandria in space group P4_122."]}, "run_times": {"this_property": ["HSE06 single point (42 atoms, 2×2×2 k-mesh): 3.0 min on 16 vCPUs (AMD EPYC).", "HSE06 DFPT permittivity and Born charges with their ground state (42 atoms, 2×2×2 k-mesh): 98 min on 16 vCPUs (AMD EPYC).", "r²SCAN DFPT permittivity and Born charges with their ground state, 2 runs (42 atoms): 2.9 min (2×2×2 k-mesh) and 7.0 min (3×3×3 k-mesh, 4×4×4 k-mesh for the field's response in a reduced basis) on 16 vCPUs (AMD EPYC).", "Together these used 30 vCPU-hours."]}}